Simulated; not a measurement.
{"formula": "HoCuP2", "space_group": "P4/nmm", "property": "phonon-limited electrical resistivity", "method": {"name": "An attempt at harmonic phonons and their coupling to the electrons by linear response in r²SCAN, without spin–orbit coupling", "program": "our DFT code", "known_error": "In our tests, several metals that have been made had an imaginary phonon in PBEsol, and of the 48 that didn't, three had one in r²SCAN."}, "notes": ["The remaining notes are on the crystal's structure and ground state.", "A real form can lie above another if it is made at high pressure or temperature. DFT can also misrank two forms, as r²SCAN puts rutile above anatase, and hcp Co above bcc.", "Ho is calculated as trivalent, with its 4f electrons held in the core, so their moment and levels are left out. Its PAW file is pslibrary's, regenerated with an added f projector that was set by agreement with VASP."], "caution": "The crystal's structure or ground state is in some doubt; see the notes after the results.", "values": {"resistivity_300K_microohm_cm": null}, "structure": {"origin_choice": 2, "cell": {"a": 3.696, "c": 9.693}, "sites": [["Ho", "2c", 0.25, 0.25, 0.2689], ["Cu", "2a", 0.75, 0.25, 0], ["P", "2b", 0.75, 0.25, 0.5], ["P", "2c", 0.25, 0.25, 0.8456]], "relaxed_in": "r²SCAN", "starting_structure": "a calculated one from the Materials Project"}, "ground_state": {"method": "r²SCAN", "program": "our DFT code", "energy_above_hull_meV_per_atom": 22, "magnetic_order_without_4f_moments": "none"}, "notes_on_the_results": {"notes": ["No value is given. In r²SCAN it has an imaginary harmonic phonon, of 22.5i meV at Γ. The crystal may distort, or be held by its atoms' own motion, or the functional may be wrong. Over the two modes of that frequency, P has 100% of the atoms' mean square displacement. That displacement is 100% in the plane of a and b. Of the mean square motion between P and its nearest neighbours (P and Cu), 50% is along the bonds and the rest across them.", "The remaining notes are on the crystal's structure and ground state.", "Another structure of this formula, one built by analogy in space group Pnma, lies 15 meV per atom below the crystal."]}, "run_times": {"this_property": ["Our DFT code, r²SCAN single point, 2 runs (8 atoms): 6 s (72 k-points) and 27 s (845 k-points) on 4 vCPUs (Intel Xeon).", "Our DFT code, r²SCAN relaxation (8 atoms, 294 k-points, 3 steps): 12 s on 4 vCPUs (Intel Xeon).", "Our DFT code, r²SCAN DFPT electron–phonon coupling with its ground state, Boltzmann resistivity and Eliashberg equations, stopped early after an imaginary phonon (8 atoms, 486 k-points, 18-point q-mesh): 2.7 min on 60 vCPUs (Intel Xeon).", "Together these used 2.8 vCPU-hours."]}}